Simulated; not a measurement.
{"formula": "C9H13FN6O3", "space_group": "P-1", "property": "effective masses", "method": {"name": "r²SCAN+rVV10 without spin–orbit coupling or phonons, as the bare bands' conductivity masses, averaged over each edge's carriers at 300 K", "program": "The DFT code and BoltzTraP2 26.3.1"}, "notes": ["A carrier's mass is the harmonic mean over directions.", "The distance to the next band is the least at one k-point, among the states within 0.1 eV of the edge.", "A density-of-states mass gives the effective density of states at 300 K, and can lie under the conductivity mass where a band isn't parabolic.", "Coordinates of k are in the reciprocal axes of the conventional cell.", "The remaining notes are on the crystal's structure and ground state.", "In a crystal of molecules, the gap in r²SCAN+rVV10 was typically 35 to 45% narrower than by G₀W₀ in our tests."], "structure": {"cell": {"a": 5.032, "b": 9.042, "c": 12.291, "alpha": 95.82, "beta": 94.97, "gamma": 94.61}, "sites": [["C", "2i", 0.0657, 0.0434, 0.2763], ["C", "2i", 0.0671, 0.4011, 0.6124], ["C", "2i", 0.1553, 0.6947, 0.368], ["C", "2i", 0.1531, 0.5437, 0.1946], ["C", "2i", 0.1593, 0.5198, 0.6891], ["C", "2i", 0.1773, 0.0142, 0.1814], ["C", "2i", 0.1727, 0.0412, 0.704], ["C", "2i", 0.1795, 0.1751, 0.8766], ["C", "2i", 0.3852, 0.6271, 0.6686], ["H", "2i", 0.1359, 0.8752, 0.0327], ["H", "2i", 0.1581, 0.3797, 0.5365], ["H", "2i", 0.2096, 0.4324, 0.0472], ["H", "2i", 0.2016, 0.7213, 0.8751], ["H", "2i", 0.2066, 0.9333, 0.5515], ["H", "2i", 0.3086, 0.7304, 0.6455], ["H", "2i", 0.3615, 0.0724, 0.162], ["H", "2i", 0.42, 0.7289, 0.25], ["H", "2i", 0.429, 0.5936, 0.088], ["H", "2i", 0.4492, 0.7731, 0.9596], ["H", "2i", 0.449, 0.0829, 0.5976], ["H", "2i", 0.4947, 0.5826, 0.6018], ["H", "2i", 0.4776, 0.3434, 0.2574], ["O", "2i", 0.2641, 0.8042, 0.4308], ["O", "2i", 0.2862, 0.2738, 0.9508], ["O", "2i", 0.2979, 0.8106, 0.9186], ["N", "2i", 0.0531, 0.9049, 0.1055], ["N", "2i", 0.0516, 0.5492, 0.7857], ["N", "2i", 0.2565, 0.6609, 0.2682], ["N", "2i", 0.2661, 0.5251, 0.1007], ["N", "2i", 0.2812, 0.017, 0.6106], ["N", "2i", 0.2883, 0.1481, 0.7814], ["F", "2i", 0.1757, 0.1488, 0.3561]], "relaxed_in": "r²SCAN+rVV10", "starting_structure": "a measured one from the Crystallography Open Database"}, "values": {"electron_mass_mₑ": 3.3, "electron_masses_by_direction_mₑ": {"at 15° from a": 1.5, "at 13° from the normal to the ab plane": 6.5, "at 11° from b": 13}, "electron_density_of_states_mass_mₑ": 3.7, "effective_density_of_conduction_states_at_300_K_per_cm3": 1.8e+20, "conduction_bottom_at": "zone-boundary point k = (−0.5, 0.5, 0.5)", "distance_to_the_next_conduction_band_eV": 0.01, "hole_mass_mₑ": 8.2, "hole_masses_by_direction_mₑ": {"at 9° from c": 4.7, "at 12° from the normal to the bc plane": 8.3, "at 3° from the normal to the ac plane": 34}, "hole_density_of_states_mass_mₑ": 6.0, "effective_density_of_valence_states_at_300_K_per_cm3": 3.7e+20, "valence_top_at": "zone-boundary point k = (0.5, 0, 0)", "distance_to_the_next_valence_band_eV": 0.16}, "ground_state": {"method": "r²SCAN+rVV10", "program": "dft", "energy_above_hull_meV_per_atom": 142, "magnetic_order": "none"}, "notes_on_the_results": {"notes": ["The remaining notes are on the crystal's structure and ground state.", "Its volume ends 6% smaller than in the measured structure from which it began. The calculation leaves out thermal and zero-point expansion."], "on_the_method": {"known_error": "We have no test on crystals of molecules or on bands as narrow as its electrons' and holes', whose masses depend strongly on the functional, and whose real carriers often hop as small polarons."}}, "run_times": {"this_property": ["r²SCAN+rVV10 single point with band energies, 5 runs (64 atoms, 20 k-points): from 14 s (bands at 55 k-points) to 62 s (bands at 248 k-points) on 16 vCPUs, summing to 3.2 min.", "BoltzTraP2, band interpolation and Boltzmann transport (64 atoms, 7 bands, 434 irreducible k-points): 5 s on 4 vCPUs (Intel Xeon).", "Together these used 51 vCPU-minutes."]}}